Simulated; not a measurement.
{"formula": "C12H16N6O2", "space_group": "C2/c", "property": "orbital make-up of the electronic states", "method": {"name": "r²SCAN+rVV10, with Löwdin's projections of the states", "program": "our DFT code", "known_error": "In our tests on 61 crystals, our DFT code and VASP agreed within 0.05 eV on a centre and 1 point on a share nine times in ten, but another choice of orbitals often changes a share by 10 to 60% of itself, and typically moves a centre by 0.1 eV, or by 0.3 for an early metal's d and 0.7 for a metal's p."}, "notes": ["Our DFT code projects the states on free atoms' orbitals, made orthogonal by Löwdin's method, and our own script averages over energy, so counts and shares are approximate.", "A shell's centre is the mean energy of the middle 80% of its filled states, over all its element's atoms, and its marks are the means around their 10% and 90% points. Its count includes its share of the bonds, so a formally empty shell has one too.", "Energies are from the valence-band top, and states are counted down to −12 eV. A shell may have gaps between its marks, so its centre is a mean and needn't be a level. Weight in a distant band can pull a mark far out, and the centre too.", "The shares of the highest filled and the lowest empty state are means over any states that are degenerate with them. Those within 0.3 eV can differ, since a flatter band nearby can outweigh that state.", "The rest of the states lies in shells that aren't named, such as most elements' outer s, or in no orbital, as between the atoms.", "The remaining notes are on the crystal's structure and ground state.", "In a crystal of molecules, the gap in r²SCAN+rVV10 was typically 35 to 45% narrower than by G₀W₀ in our tests."], "caution": "Some of these results are doubtful; see the notes after them.", "structure": {"cell": {"a": 9.704, "b": 14.099, "c": 10.048, "beta": 109.36}, "sites": [["C", "8f", 0.0391, 0.1099, 0.0779], ["C", "8f", 0.0587, 0.0833, 0.2192], ["C", "8f", 0.1168, 0.1706, 0.6434], ["C", "8f", 0.2022, 0.0608, 0.2963], ["C", "8f", 0.2197, 0.4117, 0.89], ["C", "8f", 0.2224, 0.3085, 0.2926], ["H", "8f", 0.0052, 0.4258, 0.8784], ["H", "8f", 0.0495, 0.234, 0.6358], ["H", "8f", 0.0811, 0.1167, 0.7026], ["H", "8f", 0.13, 0.3907, 0.0436], ["H", "8f", 0.1584, 0.3737, 0.2808], ["H", "8f", 0.1864, 0.2588, 0.3576], ["H", "8f", 0.2016, 0.2759, 0.1892], ["H", "8f", 0.2299, 0.0402, 0.4057], ["O", "8f", 0.095, 0.1356, 0.5027], ["N", "8f", 0.1096, 0.4114, 0.9432], ["N", "8f", 0.146, 0.1123, 0.0237], ["N", "8f", 0.1868, 0.4372, 0.754]], "relaxed_in": "r²SCAN+rVV10", "starting_structure": "a measured one from the Crystallography Open Database"}, "values": {"filled_shells": {"C 2p": {"electrons_per_atom": 2.5, "centre_eV": -5.91, "lower_mark_eV": -9.6, "upper_mark_eV": -2.6}, "H 1s": {"electrons_per_atom": 0.6, "centre_eV": -6.18, "lower_mark_eV": -10.2, "upper_mark_eV": -3.4}, "O 2p": {"electrons_per_atom": 4.1, "centre_eV": -5.23, "lower_mark_eV": -9.2, "upper_mark_eV": -2.1}, "N 2p": {"electrons_per_atom": 3.7, "centre_eV": -4.63, "lower_mark_eV": -9.6, "upper_mark_eV": -1.3}}, "shares_within_0.3_eV_of_the_valence_band_top_percent": {"C 2p": 48, "N 2p": 44, "O 2p": 6, "H 1s": 1, "the rest": 2}, "shares_within_0.3_eV_of_the_conduction_band_bottom_percent": {"C 2p": 66, "N 2p": 25, "O 2p": 3, "H 1s": 1, "the rest": 6}, "shares_of_the_highest_filled_state_percent": {"C 2p": 48, "N 2p": 42, "O 2p": 7, "H 1s": 1, "the rest": 2}, "shares_of_the_lowest_empty_state_percent": {"C 2p": 59, "N 2p": 26, "O 2p": 5, "H 1s": 1, "the rest": 8}}, "ground_state": {"method": "r²SCAN+rVV10", "program": "our DFT code", "energy_above_hull_meV_per_atom": 168, "magnetic_order": "none"}, "notes_on_the_results": {"notes": ["What a shell has below the lowest energy that is counted, as in the 2s bands of N, O and F, is left out, so its count can be short. That limit may run through a band here, so the marks and centres of H 1s may depend on it.", "The remaining notes are on the crystal's structure and ground state.", "Its volume ends 5% smaller than in the measured structure from which it began. The calculation leaves out thermal and zero-point expansion."]}, "run_times": {"this_property": ["Our DFT code, r²SCAN+rVV10 single point with density of states (72 atoms, 48 k-points, 384-point k-mesh for the density of states): 2.6 min on 16 vCPUs (Intel Xeon)."]}}